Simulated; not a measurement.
{"formula": "C18H26N4O12Zn", "space_group": "P-1", "property": "spin–orbit splittings at the band edges", "method": {"name": "r²SCAN with spin–orbit coupling", "program": "dft", "known_error": "In our tests on 11 semiconductors with no atom heavier than tellurium, r²SCAN's split-off energies were typically 5% under the measured ones (in Carrier and Wei, arXiv:cond-mat/0403409), while its gaps are usually too narrow, and its spin splittings have had only one test against measurement (Sakano et al., arXiv:1205.3005)."}, "notes": ["The bands, and so the gap, were made self-consistent with spin–orbit coupling, with no atom moved.", "The crystal has an inversion, which with time reversal keeps every level twofold, so no band's spins are split.", "Coordinates of k are in the reciprocal axes of the conventional cell.", "The remaining notes are on the crystal's structure and ground state.", "The gap in r²SCAN+rVV10 is typically 20 to 30% too narrow, by our tests."], "values": {"r²SCAN_gap_without_the_coupling_eV": 3.13, "r²SCAN_gap_with_the_coupling_eV": 3.13, "valence_top_at": "near k = (0.5, 0.5, 0.42)", "conduction_bottom_at": "zone-boundary point k = (0.5, 0.5, 0)", "valence_spin_splitting_meV": 0, "valence_spin_splitting_coefficient_α_eV_Å": 0, "conduction_spin_splitting_meV": 0, "conduction_spin_splitting_coefficient_α_eV_Å": 0}, "structure": {"cell": {"a": 6.577, "b": 8.204, "c": 10.206, "alpha": 78.91, "beta": 80.72, "gamma": 72}, "sites": [["N", "2i", 0.1717, 0.8733, 0.567], ["N", "2i", 0.288, 0.8209, 0.0326], ["H", "2i", 0.0607, 0.4959, 0.6881], ["H", "2i", 0.0676, 0.6914, 0.4939], ["H", "2i", 0.0968, 0.8503, 0.6635], ["H", "2i", 0.1561, 0.8467, 0.3704], ["H", "2i", 0.1392, 0.4768, 0.9383], ["H", "2i", 0.1766, 0.2967, 0.7231], ["H", "2i", 0.1913, 0.674, 0.2049], ["H", "2i", 0.2476, 0.0894, 0.6052], ["H", "2i", 0.2565, 0.0738, 0.4335], ["H", "2i", 0.3326, 0.7941, 0.5664], ["H", "2i", 0.3321, 0.3362, 0.3634], ["H", "2i", 0.3354, 0.3707, 0.5086], ["H", "2i", 0.4383, 0.5189, 0.7656], ["Zn", "1a", 0, 0, 0], ["C", "2i", 0.0632, 0.8271, 0.4679], ["C", "2i", 0.1613, 0.2413, 0.1638], ["C", "2i", 0.1666, 0.0594, 0.5323], ["C", "2i", 0.301, 0.3926, 0.9481], ["C", "2i", 0.3276, 0.6905, 0.1338], ["C", "2i", 0.3422, 0.2584, 0.056], ["C", "2i", 0.3869, 0.0033, 0.8314], ["C", "2i", 0.4478, 0.8482, 0.9393], ["C", "2i", 0.4662, 0.4186, 0.8519], ["O", "2i", 0.0342, 0.1603, 0.1498], ["O", "2i", 0.1385, 0.3252, 0.259], ["O", "2i", 0.1513, 0.394, 0.6496], ["O", "2i", 0.1911, 0.0977, 0.8429], ["O", "2i", 0.4261, 0.3481, 0.4237], ["O", "2i", 0.4736, 0.9699, 0.2598]], "relaxed_in": "r²SCAN+rVV10", "starting_structure": "a measured one from the Crystallography Open Database"}, "ground_state": {"method": "r²SCAN+rVV10", "program": "dft", "energy_above_hull_meV_per_atom": 141, "magnetic_order": "none"}, "notes_on_the_results": {"notes": ["Without the coupling, neither edge is a threefold level that lies clear of the other bands, so no split-off energy is given."]}, "run_times": {"this_property": ["r²SCAN single point, 2 runs (61 atoms): 8 s (18 k-points) and 22 s (90 k-points) on 16 vCPUs (AMD EPYC).", "r²SCAN single point with band energies, 3 runs (61 atoms, 18 k-points): from 14 s (bands at 15 k-points) to 26 s (bands at 88 k-points) on 16 vCPUs (AMD EPYC), summing to 58 s.", "r²SCAN+SOC single point with band energies (61 atoms, 18 k-points, with a search for the band edges over many further k-points): 27 s on 16 vCPUs (AMD EPYC).", "Together these used 31 vCPU-minutes."]}}